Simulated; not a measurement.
{"formula": "Rb2PtUO6", "space_group": "Fm-3m", "property": "band gap", "method": {"name": "HSE06, without phonons or spin–orbit coupling, but for the values that name the coupling", "program": "dft", "known_error": "In our three tests on gaps that end in an empty f level, HSE06 without spin–orbit coupling lay 0 to 1.1 eV above the measured optical gap."}, "notes": ["If this gap lies between the filled and the empty d levels of Pt, excitations within that shell can absorb light far below it.", "HSE06's band edges were sought on its k-mesh, at points where the ground state's bands lie at or near their edges, and where its own levels pointed to a narrower gap. So a place that symmetry doesn't fix is usually taken from those bands, and is only rough.", "The change that spin–orbit coupling makes to the gap is from HSE06 made self-consistent with it.", "Coordinates of k are in the reciprocal axes of the conventional cell."], "structure": {"cell": {"a": 8.244}, "sites": [["Rb", "8c", 0.25, 0.25, 0.25], ["Pt", "4a", 0, 0, 0], ["U", "4b", 0.5, 0.5, 0.5], ["O", "24e", 0.2468, 0, 0]], "relaxed_in": "r²SCAN", "starting_structure": "a calculated one from the Alexandria database"}, "values": {"band_gap_eV": 2.72, "gap_type": "indirect", "valence_top_at": "X", "conduction_bottom_at": "near k = (0.4, 0.4, 0)", "least_direct_gap_eV": 2.79, "least_direct_gap_at": "W", "band_gap_with_spin_orbit_eV": 2.54, "gap_type_with_spin_orbit": "direct, or nearly so", "least_direct_gap_with_spin_orbit_eV": 2.54}, "ground_state": {"method": "r²SCAN", "program": "dft", "energy_above_hull_meV_per_atom": 42, "band_gap_eV": 1.37, "band_gap_with_spin_orbit_eV": 1.11, "magnetic_order": "none"}, "run_times": {"this_property": ["HSE06 single point with band energies, 3 runs (10 atoms): from 26 s (5×5×5 k-mesh, bands at 1 k-point) to 51 s (3×3×3 k-mesh, bands at 3 k-points) on 16 vCPUs (Intel Xeon), summing to 2.0 min.", "HSE06+SOC single point with band energies (10 atoms, 3×3×3 k-mesh, bands at 3 k-points): 78 s on 16 vCPUs (Intel Xeon).", "Together these used 53 vCPU-minutes."]}}